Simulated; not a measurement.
{"material": "Pd(111) on Al₂O₃(100) (β-gallia structure)", "family": "metal films on oxides and halides", "design": {"metal": "Pd(111)", "substrate": "theta-Al2O3(100)"}, "interface": "Pd(111) on Al₂O₃(100) (β-gallia structure)", "metal_structure": "fcc", "model": "A clean film on a clean face, at 0 K. It is strained to a common cell with at least six of its atoms to a layer, and never to a smaller one or a multiple of that, even where the two lattices match, so it usually meets the face at many different sites. The work of adhesion is the work to part them, or twice the metal's surface energy if that is less. The contact angle follows from it by the Young–Dupré equation.", "method": "r²SCAN+rVV10 with PAW at 450 eV, in the DFT code. The learned potential PET-MAD searched for the face's reconstruction and the film's placing, and DFT relaxed the lowest that it found, with the ceramic's lower half held and the film's outer layers rigid. There is no dipole correction. Each material's crystal and surface energy, and an insulator's band edges, were calculated once beforehand, and aren't among this design's timed runs.", "check_against_measurements": {"summary": "The work of adhesion was compared with published wetting, mostly read at second hand (Harding 1970, Ogino 1973, Li 1992, Gladkikh 2015, and others). Nearly all is of liquid drops, whose works were divided by 0.78, the median ratio of the liquids' measured tensions to the calculated surface energies. On 46 pairs, changes were 0.73 J/m² off, against 0.84 for predicting none, but changes of substrate alone were no better than predicting none, and Fe, Co and Ni on silica came out about 1 J/m² too low. So the least change is supported only for a change of metal. A single contact angle, fitted to all pairs, does better, at 0.60. Pairs that reacted in the laboratory were left out, though some are allowed here, such as Ti on MgO. The angle was not scored, and the height and the barrier are unchecked. Three pairs that were found later, on Y₂O₃ and BaTiO₃, were missed by 0.4 to 0.6 J/m², and leave those figures nearly as they are. Only 16 of the listed crystals were compared, so the rest are unchecked, as are films of Sb, Bi and compounds.", "properties": {"work of adhesion": {"bar": "missed, with an error in a change of 0.73 J/m² where at most 0.45 was allowed, and 73% of signs right where 80% were needed", "least_change_taken_as_resolved": "0.8 J/m²"}}, "failed": {"a work of adhesion's change between two substrates": "an error in a change of 0.68 J/m², against a bar of 0.45 and 0.60 for predicting no change"}}, "work_of_adhesion_J_per_m2": 0.8, "work_to_part_J_per_m2": 0.8, "work_to_part_before_sides_relax_J_per_m2": 0.88, "work_to_part_by_PET_MAD_J_per_m2": 0.44, "given_back_as_sides_relax_J_per_m2": {"film": 0.01, "ceramic": 0.07}, "contact_angle_degrees": 125, "metal_surface_energy_J_per_m2": 1.89, "ceramic_surface_energy_mean_of_both_faces_J_per_m2": 1.01, "first_layer_above_highest_ceramic_atom_angstrom": 2.49, "first_layer_to_nearest_ceramic_atom": {"Pd–O": {"least_angstrom": 2.47, "mean_angstrom": 2.77, "film_atoms": 10, "film_atoms_near_the_least": 4, "near_means_within_angstrom": 0.35}, "Pd–Al": {"least_angstrom": 2.76, "mean_angstrom": 3.16, "film_atoms": 10, "film_atoms_near_the_least": 6, "near_means_within_angstrom": 0.35}}, "in_the_top_angstrom_of_a_cell_of_the_bare_face": "2 O and 2 Al", "area_angstrom2": 65.2, "film_principal_strains": [0.062, -0.0638], "angle_as_laid_between_film_shortest_in_plane_bond_and_face_shortest_repeat_degrees": 25.8, "k_mesh": [5, 2, 1], "electron_barrier_with_HSE06_edges_eV": 3.28, "ceramic_HSE06_gap_on_its_mesh_eV": 6.62, "barrier_range_over_the_middle_atoms_eV": 0.22, "barrier_definition": "The bulk's HSE06 conduction edge, lined up on the electrostatic potential at the slab's middle atoms, less the slab's r²SCAN+rVV10 Fermi level. The range is the span of those atoms' line-ups. That span is between single sites of a thin, relaxed slab, and isn't the mean's error. In 173 test designs the innermost atoms alone moved the mean by at most about 0.25 eV.", "bulk_HSE06_and_r2SCAN_edges_seconds_on_16_CPUs": 48, "crystals": ["Al₂O₃ is indexed in C2/m, with a = 11.780 Å, b = 2.905 Å, c = 5.611 Å, β = 104.1°, as DFT relaxed it. It started from the Crystallography Open Database's entry 1200005, which PET-MAD relaxed first."], "structure_relaxed_by_PET_MAD": {"cell_angstrom": [[0.0, 5.611, 0.0], [-11.619, 0.0, 0.0], [0.0, 0.0, 29.868]], "elements": ["O", "O", "O", "O", "O", "O", "O", "O", "Al", "Al", "Al", "Al", "Al", "Al", "Al", "Al", "O", "O", "O", "O", "O", "O", "O", "O", "Al", "Al", "Al", "Al", "Al", "Al", "Al", "Al", "O", "O", "O", "O", "O", "O", "O", "O", "O", "O", "O", "O", "O", "O", "O", "O", "Al", "Al", "Al", "Al", "Al", "Al", "Al", "Al", "O", "O", "O", "O", "O", "O", "O", "O", "Al", "Al", "Al", "Al", "Al", "Al", "Al", "Al", "O", "O", "O", "O", "O", "O", "O", "O", "Pd", "Pd", "Pd", "Pd", "Pd", "Pd", "Pd", "Pd", "Pd", "Pd", "Pd", "Pd", "Pd", "Pd", "Pd", "Pd", "Pd", "Pd", "Pd", "Pd", "Pd", "Pd", "Pd", "Pd", "Pd", "Pd", "Pd", "Pd", "Pd", "Pd", "Pd", "Pd", "Pd", "Pd", "Pd", "Pd", "Pd", "Pd", "Pd", "Pd"], "positions_angstrom": [[-8.714, 2.686, 5.5], [-5.81, 2.686, 5.5], [-2.905, 2.686, 5.5], [0.0, 2.686, 5.5], [-8.714, 0.238, 5.529], [-5.81, 0.238, 5.529], [-2.905, 0.238, 5.529], [0.0, 0.238, 5.529], [-7.262, 1.467, 5.748], [-4.357, 1.467, 5.748], [-1.452, 1.467, 5.748], [-10.167, 1.467, 5.748], [-8.715, 4.261, 6.349], [-5.81, 4.261, 6.349], [-2.905, 4.261, 6.349], [-0.0, 4.261, 6.349], [-7.262, 4.24, 7.364], [-4.357, 4.24, 7.364], [-1.453, 4.24, 7.364], [-10.167, 4.24, 7.364], [-7.262, 1.496, 7.562], [-4.357, 1.496, 7.562], [-1.453, 1.496, 7.562], [-10.167, 1.496, 7.562], [-8.715, 1.459, 8.522], [-5.81, 1.459, 8.522], [-2.905, 1.459, 8.522], [-0.0, 1.459, 8.522], [-7.262, 4.338, 9.262], [-4.357, 4.338, 9.262], [-1.452, 4.338, 9.262], [-10.167, 4.338, 9.262], [-8.714, 5.516, 9.298], [-5.81, 5.516, 9.298], [-2.905, 5.516, 9.298], [0.0, 5.516, 9.298], [-8.714, 2.982, 9.436], [-5.81, 2.982, 9.436], [-2.905, 2.982, 9.436], [0.0, 2.982, 9.436], [-7.257, 4.17, 11.205], [-4.36, 4.166, 11.205], [-1.457, 4.164, 11.202], [-10.16, 4.168, 11.202], [-7.257, 1.649, 11.323], [-4.359, 1.645, 11.327], [-1.456, 1.643, 11.32], [-10.16, 1.647, 11.322], [-8.712, 2.823, 11.366], [-5.808, 2.823, 11.366], [-2.904, 2.819, 11.366], [0.001, 2.818, 11.365], [-7.256, 0.093, 12.115], [-4.355, 0.087, 12.117], [-1.454, 0.086, 12.114], [-10.157, 0.09, 12.115], [-8.702, 0.063, 13.105], [-5.807, 0.056, 13.11], [-2.908, 0.048, 13.107], [0.003, 0.054, 13.084], [-8.704, 2.926, 13.264], [-5.808, 2.918, 13.273], [-2.908, 2.91, 13.265], [0.001, 2.917, 13.251], [-7.262, 2.91, 14.26], [-4.354, 2.881, 14.256], [-1.446, 2.889, 14.246], [-10.168, 2.901, 14.241], [-8.725, 0.095, 14.952], [-5.806, 0.083, 14.951], [-2.886, 0.069, 14.954], [0.005, 0.081, 14.923], [-7.252, 1.345, 15.119], [-4.353, 1.306, 15.108], [-1.445, 1.318, 15.08], [-10.174, 1.327, 15.068], [-7.258, 4.472, 15.141], [-4.362, 4.432, 15.145], [-1.438, 4.449, 15.106], [-10.168, 4.458, 15.101], [-13.956, 8.213, 17.662], [-13.961, 5.413, 17.665], [-16.261, 3.744, 17.537], [-16.288, 6.544, 17.541], [-18.627, 4.786, 17.563], [-20.952, 3.14, 17.647], [-18.644, 7.592, 17.559], [-20.946, 5.951, 17.649], [-11.63, 4.289, 17.639], [-11.642, 7.086, 17.635], [-12.421, 8.574, 19.905], [-12.409, 5.77, 19.907], [-14.758, 4.066, 19.889], [-14.751, 6.87, 19.887], [-17.063, 5.225, 19.819], [-19.378, 3.511, 19.872], [-17.058, 8.03, 19.808], [-19.384, 6.32, 19.871], [-21.709, 4.628, 19.9], [-21.713, 7.442, 19.898], [-10.856, 3.285, 22.121], [-10.856, 6.09, 22.121], [-13.179, 4.407, 22.121], [-13.179, 7.213, 22.121], [-15.503, 5.529, 22.121], [-17.827, 3.846, 22.121], [-15.503, 8.335, 22.121], [-17.827, 6.652, 22.121], [-20.151, 4.968, 22.121], [-20.151, 7.774, 22.121], [-13.954, 8.522, 24.368], [-13.954, 5.716, 24.368], [-16.278, 4.033, 24.368], [-16.278, 6.838, 24.368], [-18.602, 5.155, 24.368], [-20.926, 3.472, 24.368], [-18.602, 7.961, 24.368], [-20.926, 6.277, 24.368], [-11.63, 4.594, 24.368], [-11.63, 7.4, 24.368]]}, "structure_relaxed_by_DFT": {"cell_angstrom": [[0.0, 5.611, 0.0], [-11.619, 0.0, 0.0], [0.0, 0.0, 29.868]], "elements": ["O", "O", "O", "O", "O", "O", "O", "O", "Al", "Al", "Al", "Al", "Al", "Al", "Al", "Al", "O", "O", "O", "O", "O", "O", "O", "O", "Al", "Al", "Al", "Al", "Al", "Al", "Al", "Al", "O", "O", "O", "O", "O", "O", "O", "O", "O", "O", "O", "O", "O", "O", "O", "O", "Al", "Al", "Al", "Al", "Al", "Al", "Al", "Al", "O", "O", "O", "O", "O", "O", "O", "O", "Al", "Al", "Al", "Al", "Al", "Al", "Al", "Al", "O", "O", "O", "O", "O", "O", "O", "O", "Pd", "Pd", "Pd", "Pd", "Pd", "Pd", "Pd", "Pd", "Pd", "Pd", "Pd", "Pd", "Pd", "Pd", "Pd", "Pd", "Pd", "Pd", "Pd", "Pd", "Pd", "Pd", "Pd", "Pd", "Pd", "Pd", "Pd", "Pd", "Pd", "Pd", "Pd", "Pd", "Pd", "Pd", "Pd", "Pd", "Pd", "Pd", "Pd", "Pd"], "positions_angstrom": [[-8.714, 2.686, 5.5], [-5.81, 2.686, 5.5], [-2.905, 2.686, 5.5], [0.0, 2.686, 5.5], [-8.714, 0.238, 5.529], [-5.81, 0.238, 5.529], [-2.905, 0.238, 5.529], [0.0, 0.238, 5.529], [-7.262, 1.467, 5.748], [-4.357, 1.467, 5.748], [-1.452, 1.467, 5.748], [-10.167, 1.467, 5.748], [-8.715, 4.261, 6.349], [-5.81, 4.261, 6.349], [-2.905, 4.261, 6.349], [-0.0, 4.261, 6.349], [-7.262, 4.24, 7.364], [-4.357, 4.24, 7.364], [-1.453, 4.24, 7.364], [-10.167, 4.24, 7.364], [-7.262, 1.496, 7.562], [-4.357, 1.496, 7.562], [-1.453, 1.496, 7.562], [-10.167, 1.496, 7.562], [-8.715, 1.459, 8.522], [-5.81, 1.459, 8.522], [-2.905, 1.459, 8.522], [-0.0, 1.459, 8.522], [-7.262, 4.338, 9.262], [-4.357, 4.338, 9.262], [-1.452, 4.338, 9.262], [-10.167, 4.338, 9.262], [-8.714, 5.516, 9.298], [-5.81, 5.516, 9.298], [-2.905, 5.516, 9.298], [0.0, 5.516, 9.298], [-8.714, 2.982, 9.436], [-5.81, 2.982, 9.436], [-2.905, 2.982, 9.436], [0.0, 2.982, 9.436], [-7.26, 4.166, 11.196], [-4.36, 4.163, 11.197], [-1.458, 4.162, 11.194], [-10.162, 4.164, 11.194], [-7.26, 1.645, 11.312], [-4.36, 1.642, 11.316], [-1.458, 1.641, 11.31], [-10.162, 1.644, 11.311], [-8.713, 2.819, 11.371], [-5.81, 2.818, 11.373], [-2.907, 2.815, 11.372], [-0.001, 2.814, 11.368], [-7.261, 0.091, 12.108], [-4.359, 0.086, 12.112], [-1.46, 0.086, 12.109], [-10.161, 0.089, 12.107], [-8.708, 0.06, 13.088], [-5.812, 0.054, 13.09], [-2.912, 0.047, 13.091], [-0.0, 0.053, 13.066], [-8.708, 2.922, 13.25], [-5.812, 2.914, 13.256], [-2.911, 2.909, 13.251], [-0.001, 2.914, 13.235], [-7.263, 2.907, 14.252], [-4.358, 2.881, 14.249], [-1.45, 2.89, 14.235], [-10.171, 2.898, 14.232], [-8.73, 0.091, 14.935], [-5.81, 0.082, 14.928], [-2.894, 0.068, 14.942], [0.0, 0.081, 14.902], [-7.257, 1.337, 15.088], [-4.358, 1.302, 15.077], [-1.447, 1.316, 15.05], [-10.177, 1.319, 15.04], [-7.262, 4.475, 15.111], [-4.37, 4.437, 15.114], [-1.439, 4.455, 15.075], [-10.173, 4.459, 15.075], [-14.02, 8.182, 17.646], [-14.025, 5.381, 17.642], [-16.327, 3.708, 17.541], [-16.352, 6.509, 17.552], [-18.696, 4.752, 17.563], [-21.016, 3.124, 17.637], [-18.712, 7.565, 17.56], [-21.004, 5.938, 17.634], [-11.704, 4.256, 17.628], [-11.714, 7.047, 17.626], [-12.42, 8.57, 19.881], [-12.414, 5.764, 19.88], [-14.76, 4.061, 19.872], [-14.754, 6.871, 19.871], [-17.065, 5.214, 19.811], [-19.381, 3.515, 19.855], [-17.061, 8.021, 19.803], [-19.384, 6.321, 19.852], [-21.714, 4.629, 19.876], [-21.714, 7.442, 19.876], [-10.819, 3.3, 22.086], [-10.819, 6.105, 22.086], [-13.143, 4.422, 22.086], [-13.143, 7.228, 22.086], [-15.467, 5.544, 22.086], [-17.791, 3.861, 22.086], [-15.467, 8.35, 22.086], [-17.791, 6.666, 22.086], [-20.114, 4.983, 22.086], [-20.114, 7.789, 22.086], [-13.918, 8.537, 24.333], [-13.918, 5.731, 24.333], [-16.241, 4.048, 24.333], [-16.241, 6.853, 24.333], [-18.565, 5.17, 24.333], [-20.889, 3.487, 24.333], [-18.565, 7.976, 24.333], [-20.889, 6.292, 24.333], [-11.594, 4.609, 24.333], [-11.594, 7.415, 24.333]]}, "run_times": ["search of a film's placings with PET-MAD (120 atoms): 53 s on 16 vCPUs (AMD EPYC).", "r²SCAN+rVV10 relaxation of a slab, 5 runs (40 to 120 atoms): 37 to 343 s each on 16 vCPUs (AMD EPYC, Intel Xeon).", "r²SCAN+rVV10 levels of a slab (120 atoms): 69 s on 16 vCPUs (AMD EPYC)."]}